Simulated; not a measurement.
{"formula": "Rb3NdBi2S6", "space_group": "C2/m", "property": "Bader charges", "method": {"name": "r²SCAN+rVV10, with Bader's analysis of the density", "program": "our DFT code", "known_error": "In our tests on ten compounds of lanthanides with 4f in the core, our DFT code's charge on the lanthanide was 0.03 to 0.08 e higher than VASP's, and no other element's differed by more."}, "notes": ["A Bader charge is not an oxidation state: in a salt it's usually smaller, and in an alloy it also counts how the atoms share the space.", "Our own script averages the atoms' charges, and gives any maximum of the density on a bond between two like atoms of a non-metal or metalloid to those atoms.", "The values leave out spin–orbit coupling.", "The remaining notes are on the crystal's structure and ground state.", "Nd is calculated as trivalent, with its 4f electrons held in the core, so their moment and levels are left out. Its PAW file is pslibrary's, regenerated with an added f projector that was set by agreement with VASP.", "Without spin–orbit coupling, the gap in r²SCAN+rVV10 of a compound of Pb, Bi or Po can be far wider than the real one, as it is in PbTe and Bi₂Te₃."], "structure": {"cell": {"a": 7.203, "b": 12.477, "c": 8.002, "beta": 107.48}, "sites": [["Rb", "2a", 0, 0, 0], ["Rb", "4g", 0, 0.3325, 0], ["Nd", "2d", 0, 0.5, 0.5], ["Bi", "4h", 0, 0.1666, 0.5], ["S", "4i", 0.2328, 0, 0.7019], ["S", "8j", 0.2345, 0.3328, 0.7017]], "relaxed_in": "r²SCAN+rVV10", "starting_structure": "a calculated one from the Alexandria database"}, "values": {"mean_charges_e": {"Rb": 0.8, "Nd": 1.96, "Bi": 1.38, "S": -1.19}, "mean_basin_volumes_Å3": {"Rb": 27.6, "Nd": 19.4, "Bi": 22.3, "S": 32.7}}, "ground_state": {"method": "r²SCAN+rVV10", "program": "our DFT code", "energy_above_hull_meV_per_atom": 0, "magnetic_order_without_4f_moments": "none"}, "run_times": {"this_property": ["Our DFT code, r²SCAN+rVV10 single point with Bader charges (12 atoms, 108 k-points): 8 s on 16 vCPUs (AMD EPYC)."]}}